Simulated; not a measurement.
{"formula": "Sr2CuFeO6", "space_group": "Fm-3m", "property": "magnetic ground state among collinear orders", "method": {"name": "r²SCAN+U (U = 2.5 eV on Fe)", "program": "dft", "known_error": "On oxides and halides with a U in our tests, it told rightly whether a magnet has a net moment or is an antiferromagnet in 158 of 184, missed measured ordered moments by 0.3 μB on average, and gave an order to 10 of 11 that really have none. Its competing phases and elements may have used any of our builds. Put on one zero, their energies agreed within 0.13 meV per atom in nine of ten, but about one magnetic run in fifty ended in another state."}, "notes": ["The moments are spins alone, and a site's is that within a sphere whose radius is about 0.4 of its atom's shortest bond."], "caution": "Some of these results are doubtful; see the notes after them.", "structure": {"cell": {"a": 7.671}, "sites": [["Sr", "8c", 0.25, 0.25, 0.25], ["Cu", "4a", 0, 0, 0], ["Fe", "4b", 0.5, 0.5, 0.5], ["O", "24e", 0.2514, 0, 0]], "relaxed_in": "r²SCAN+U (U = 2.5 eV on Fe)", "starting_structure": "a calculated one from the Alexandria database"}, "values": {"magnetic_order": "antiferromagnetic", "kind_of_order_is_decided_in_this_method": true, "net_moment_μB_per_formula_unit": 0.0, "site_moments_μB": {"Fe": [3.3, -3.3], "O": [0.06, -0.06]}, "list_of_orders": [{"order": "the ground state's order (spins opposed in half of the Fe–Fe pairs at 5.42 Å)", "energy_meV_per_magnetic_atom": -103}, {"order": "spins opposed in 2/3 of the Fe–Fe pairs at 5.42 Å", "energy_meV_per_magnetic_atom": -25}, {"order": "parallel spins", "energy_meV_per_magnetic_atom": 0}, {"order": "no moments", "energy_meV_per_magnetic_atom": 2984}]}, "ground_state": {"method": "r²SCAN+U", "program": "dft", "energy_above_hull_meV_per_atom": 75}, "notes_on_the_results": {"notes": ["By their coarse meshes of k-points, the list's energies can be several meV off.", "The crystal's relaxation began in space group I4/m with 10 atoms in the primitive cell, and ended within 0.03 Å of the higher symmetry of space group Fm-3m.", "Spins are opposed in half of the Fe–Fe pairs at 5.42 Å and in all at 7.67 Å. The spins form alternating (111) layers, 4.4 Å apart.", "This is the lowest state found from 11 collinear starts. The list's distances and energies, per Fe, are from rougher runs with fewer k-points, on the structure relaxed from parallel spins. With the two compared states relaxed and with the full k-points, this state lies 124 meV per Fe below parallel spins. The list leaves out further states, from −16.9 up.", "The electrons with a U may settle in several states, and this is the lowest that a search found in this cell.", "The crystal comes out as a metal with its U, which suits insulators: a U favours moments, and an order of charges or orbitals that would open a gap can be missed."]}}